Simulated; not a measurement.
{"formula": "FeWO3F2", "space_group": "Cmcm", "property": "altermagnetism and spin splitting", "method": {"name": "r²SCAN+U (U = 2.5 eV on Fe and 3 eV on W)", "program": "dft", "known_error": "Its classing of a given order agreed with a second analysis for all 137 antiferromagnets in our tests, so it is as sure as the calculated order and structure."}, "notes": ["The values leave out spin–orbit coupling.", "The remaining notes are on the crystal's structure and ground state.", "In our tests on oxides, the gap in r²SCAN with a U missed measured ones by 0.5 eV on average, and was about as often too wide as too narrow.", "r²SCAN+U can choose the wrong magnetic order, or give one to a crystal that really has none."], "structure": {"cell": {"a": 3.66, "b": 10.202, "c": 9.723}, "sites": [["Fe", "4a", 0, 0, 0], ["W", "4c", 0, 0.2713, 0.25], ["O", "4c", 0, 0.8149, 0.25], ["O", "8f", 0, 0.1616, 0.111], ["F", "8f", 0, 0.431, 0.1103]], "relaxed_in": "r²SCAN+U (U = 2.5 eV on Fe and 3 eV on W)", "starting_structure": "a calculated one from the Open Quantum Materials Database"}, "values": {"is_altermagnet": false, "largest_spin_moment_within_a_sphere_μB": 3.4, "best_other_order_less_best_altermagnet_meV_per_magnetic_atom": -1.7}, "ground_state": {"method": "r²SCAN+U", "program": "dft", "energy_above_hull_meV_per_atom": 6, "magnetic_order": "antiferromagnetic"}, "notes_on_the_results": {"notes": ["In the calculated order, spins are opposed in all of the Fe–Fe pairs at 3.66 Å and in all at 4.86 Å. The real crystal's pattern can be another.", "It isn't an altermagnet, since a translation takes one spin's atoms to the other's, which makes the two spins' bands the same at every k-point. Of the orders that were searched, the best altermagnet lies 1.7 meV per Fe higher. That compares the best order of each sort on the structure and k-points of the search's rougher runs, and so leaves out what each gains by relaxing.", "The remaining notes are on the crystal's structure and ground state.", "The crystal's relaxation began in space group P2_1/m with 14 atoms in the primitive cell, and ended within 0.03 Å of the higher symmetry of space group Cmcm."]}}